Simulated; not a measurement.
{"formula": "Tl2MnF5", "space_group": "P4/mmm", "property": "magnetic ground state among collinear orders", "method": {"name": "r²SCAN+U (U = 1.7 eV on Mn)", "program": "dft", "known_error": "On oxides and halides with a U in our tests, it told rightly whether a magnet has a net moment or is an antiferromagnet in 158 of 184, missed measured ordered moments by 0.3 μB on average, and gave an order to 10 of 11 that really have none. Its competing phases and elements may have used any of our builds. Put on one zero, their energies agreed within 0.13 meV per atom in nine of ten, but about one magnetic run in fifty ended in another state."}, "notes": ["The moments are spins alone, and a site's is that within a sphere whose radius is about 0.4 of its atom's shortest bond.", "The values with spin–orbit coupling rest on a further run, with no atom moved and the spins started along c. All the others leave it out.", "In our tests on five chlorides and bromides, the gap in r²SCAN with a U was up to 1.5 eV too narrow. We have tested no fluoride, whose gap may be several eV too narrow."], "caution": "Some of these results are doubtful; see the notes after them.", "values": {"magnetic_order": "antiferromagnetic", "kind_of_order_is_decided_in_this_method": true, "net_moment_μB_per_formula_unit": 0.0, "site_moments_μB": {"Mn": [3.28, -3.28]}, "with_spin_orbit": {"sizes_of_spin_moments_μB": {"Mn": 3.28}}, "without_it_on_the_same_k_points": {"sizes_of_spin_moments_μB": {"Mn": 3.28}}, "list_of_orders": [{"order": "the ground state's order (spins opposed in all of the Mn–Mn pairs at 4.19 Å and all at 5.99 Å)", "energy_meV_per_magnetic_atom": -42}, {"order": "spins opposed in all of the Mn–Mn pairs at 4.19 Å and half at 5.99 Å", "energy_meV_per_magnetic_atom": -42}, {"order": "spins opposed in all of the Mn–Mn pairs at 4.19 Å and none at 5.99 Å", "energy_meV_per_magnetic_atom": -42}, {"order": "spins opposed in none of the Mn–Mn pairs at 4.19 Å and all at 5.99 Å", "energy_meV_per_magnetic_atom": -0.3}, {"order": "parallel spins", "energy_meV_per_magnetic_atom": 0}]}, "structure": {"cell": {"a": 5.994, "c": 4.171}, "sites": [["Tl", "2e", 0, 0.5, 0.5], ["Mn", "1a", 0, 0, 0], ["F", "1b", 0, 0, 0.5], ["F", "4j", 0.22, 0.22, 0]], "relaxed_in": "r²SCAN+U (U = 1.7 eV on Mn)", "starting_structure": "a calculated one from the Open Quantum Materials Database"}, "ground_state": {"method": "r²SCAN+U", "program": "dft", "energy_above_hull_meV_per_atom": 7}, "notes_on_the_results": {"notes": ["By their coarse meshes of k-points, the list's energies can be several meV off.", "Spins are opposed in all of the Mn–Mn pairs at 4.17 Å and in all at 5.99 Å. The spins form alternating (111) layers, 3.0 Å apart. The pairs that F bridges at over 140° are Mn–F–Mn at 4.17 Å (180°), all opposed.", "This is the lowest state found from six collinear starts. The list's distances and energies, per Mn, are from rougher runs with fewer k-points, on the structure relaxed from parallel spins. With the two compared states relaxed and with the full k-points, this state lies 42 meV per Mn below parallel spins. The list leaves out further states, from −0.1 up.", "The electrons with a U may settle in several states, and this is the lowest that a search found in this cell."]}}